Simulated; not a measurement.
{"material": "Ta(110) on Ni₂Si(100) (Co₂Si structure)", "family": "metal films on ceramics with which they would react", "design": {"metal": "Ta(110)", "substrate": "Ni2Si(100)"}, "interface": "Ta(110) on Ni₂Si(100) (Co₂Si structure)", "metal_structure": "bcc", "model": "A clean film on a clean face, at 0 K. It is strained to a common cell with at least six of its atoms to a layer, and never to a smaller one or a multiple of that, even where the two lattices match, so it usually meets the face at many different sites. The work of adhesion is the work to part them, or twice the metal's surface energy if that is less. The contact angle follows from it by the Young–Dupré equation.", "method": "r²SCAN+rVV10 with PAW at 450 eV, in the DFT code. The learned potential PET-MAD searched for the face's reconstruction and the film's placing, and DFT relaxed the lowest that it found, with the ceramic's lower half held and the film's outer layers rigid. There is no dipole correction. Each material's crystal and surface energy, and an insulator's band edges, were calculated once beforehand, and aren't among this design's timed runs.", "check_against_measurements": {"summary": "This method failed its check. On 45 pairs that would react, changes in the work of adhesion were 1.3 J/m² from those of liquid drops, mostly read at second hand, where 0.45 was allowed and predicting none gives 0.94. Under half of the large changes had the right sign. The drops' works were divided by 0.78, for temperature. A real drop lies on the products of its reaction, while this film lies on the unreacted crystal. The angle was not scored, and the height and any barrier are unchecked.", "properties": {}}, "work_of_adhesion_J_per_m2": 4.49, "work_to_part_J_per_m2": 4.49, "work_to_part_before_sides_relax_J_per_m2": 5.05, "work_to_part_by_PET_MAD_J_per_m2": 3.91, "contact_angle_degrees": 55, "metal_surface_energy_J_per_m2": 2.86, "ceramic_surface_energy_mean_of_both_faces_J_per_m2": 2.29, "first_layer_above_highest_ceramic_atom_angstrom": 1.75, "first_layer_to_nearest_ceramic_atom": {"Ta–Ni": {"least_angstrom": 2.35, "mean_angstrom": 2.58}, "Ta–Si": {"least_angstrom": 2.56, "mean_angstrom": 2.8}}, "in_the_top_angstrom_of_a_cell_of_the_bare_face": "2 Ni and 2 Si", "area_angstrom2": 77.5, "film_principal_strains": [0.0306, -0.0204], "angle_as_laid_between_film_shortest_in_plane_bond_and_face_shortest_repeat_degrees": 28.4, "k_mesh": [3, 3, 1], "crystals": ["Ni₂Si is indexed in Pnma, with a = 4.908 Å, b = 3.693 Å, c = 6.997 Å, as DFT relaxed it. It started from the Crystallography Open Database's entry 2310985, which PET-MAD relaxed first."], "structure_relaxed_by_PET_MAD": {"cell_angstrom": [[3.693, 6.997, 0.0], [-7.386, 6.997, 0.0], [0.0, 0.0, 28.843]], "elements": ["Ni", "Ni", "Ni", "Ni", "Ni", "Ni", "Si", "Si", "Si", "Si", "Si", "Si", "Ni", "Ni", "Ni", "Ni", "Ni", "Ni", "Ni", "Ni", "Ni", "Ni", "Ni", "Ni", "Si", "Si", "Si", "Si", "Si", "Si", "Ni", "Ni", "Ni", "Ni", "Ni", "Ni", "Ni", "Ni", "Ni", "Ni", "Ni", "Ni", "Si", "Si", "Si", "Si", "Si", "Si", "Ni", "Ni", "Ni", "Ni", "Ni", "Ni", "Ni", "Ni", "Ni", "Ni", "Ni", "Ni", "Si", "Si", "Si", "Si", "Si", "Si", "Ni", "Ni", "Ni", "Ni", "Ni", "Ni", "Ta", "Ta", "Ta", "Ta", "Ta", "Ta", "Ta", "Ta", "Ta", "Ta", "Ta", "Ta", "Ta", "Ta", "Ta", "Ta", "Ta", "Ta", "Ta", "Ta", "Ta", "Ta", "Ta", "Ta", "Ta", "Ta", "Ta", "Ta", "Ta", "Ta", "Ta", "Ta", "Ta", "Ta", "Ta", "Ta", "Ta", "Ta", "Ta", "Ta"], "positions_angstrom": [[-2.773, 9.152, 5.5], [0.921, 2.156, 5.5], [0.921, 9.152, 5.5], [-6.466, 6.636, 6.156], [0.921, 6.636, 6.156], [-2.772, 6.636, 6.156], [-2.772, 11.343, 6.143], [0.921, 4.346, 6.143], [-2.772, 4.346, 6.143], [-0.926, 7.923, 6.118], [-4.619, 7.923, 6.118], [-0.926, 0.926, 6.118], [-0.926, 10.128, 6.807], [-4.619, 10.128, 6.807], [-0.926, 3.131, 6.807], [-4.619, 5.539, 7.31], [2.768, 5.539, 7.31], [-0.926, 5.539, 7.31], [-2.772, 8.48, 7.817], [-6.465, 8.48, 7.817], [0.922, 8.48, 7.817], [-2.771, 10.957, 8.434], [0.922, 3.96, 8.434], [-2.771, 3.96, 8.434], [-6.465, 6.26, 8.528], [0.921, 6.26, 8.528], [-2.772, 6.26, 8.528], [-0.924, 9.693, 9.004], [-4.617, 9.693, 9.004], [-0.924, 2.696, 9.004], [-0.925, 7.434, 9.233], [-4.618, 7.434, 9.233], [2.768, 7.434, 9.233], [-4.616, 4.945, 9.813], [-4.616, 11.942, 9.813], [-0.923, 4.945, 9.813], [-2.752, 8.945, 10.328], [0.85, 2.006, 10.271], [0.973, 9.081, 10.319], [-6.448, 6.515, 10.869], [0.899, 6.586, 10.787], [-2.709, 6.51, 10.757], [-2.785, 11.216, 10.858], [0.875, 4.287, 11.112], [-2.681, 4.287, 11.258], [-0.925, 7.805, 11.54], [-4.586, 7.679, 11.474], [2.778, 7.772, 11.511], [-0.873, 10.099, 11.618], [-4.702, 9.96, 11.556], [-0.9, 3.062, 11.896], [-4.274, 5.552, 12.385], [2.641, 5.508, 12.165], [-0.908, 5.622, 12.277], [-2.878, 7.986, 12.92], [-6.366, 8.399, 12.725], [0.979, 8.342, 12.833], [-2.913, 10.577, 12.958], [1.094, 3.742, 13.419], [-2.872, 3.695, 13.783], [-2.726, 12.936, 13.173], [1.053, 6.078, 13.86], [-2.76, 5.973, 14.198], [-1.165, 9.451, 13.784], [-4.51, 9.423, 14.077], [-0.866, 2.48, 14.116], [-0.838, 7.313, 14.2], [-4.86, 7.111, 14.284], [3.005, 7.254, 13.985], [-5.168, 4.576, 14.533], [-4.317, 11.843, 14.46], [-0.741, 4.786, 14.52], [-0.551, 9.274, 16.291], [-1.019, 6.372, 16.473], [-1.509, 3.493, 16.487], [1.81, 7.638, 16.168], [-3.154, 10.539, 16.311], [-3.476, 7.836, 16.219], [-3.901, 5.1, 16.496], [1.465, 4.81, 16.349], [-6.305, 9.043, 16.029], [-2.897, 13.306, 16.213], [0.797, 9.815, 18.71], [0.514, 7.023, 18.671], [0.085, 4.219, 18.676], [-0.281, 1.405, 18.552], [-1.774, 11.249, 18.68], [-2.115, 8.452, 18.61], [-2.482, 5.635, 18.733], [-4.34, 12.599, 18.598], [-4.746, 9.805, 18.547], [-5.091, 7.036, 18.588], [-0.651, 9.122, 21.013], [-1.02, 6.323, 21.013], [-1.39, 3.525, 21.013], [1.934, 7.723, 21.013], [-3.236, 10.521, 21.013], [-3.606, 7.723, 21.013], [-3.975, 4.924, 21.013], [1.565, 4.924, 21.013], [-6.191, 9.122, 21.013], [-2.867, 13.32, 21.013], [0.826, 9.822, 23.343], [0.457, 7.023, 23.343], [0.088, 4.224, 23.343], [-0.282, 1.426, 23.343], [-1.759, 11.221, 23.343], [-2.128, 8.422, 23.343], [-2.498, 5.624, 23.343], [-4.344, 12.62, 23.343], [-4.714, 9.822, 23.343], [-5.083, 7.023, 23.343]]}, "structure_relaxed_by_DFT": {"cell_angstrom": [[3.693, 6.997, 0.0], [-7.386, 6.997, 0.0], [0.0, 0.0, 28.843]], "elements": ["Ni", "Ni", "Ni", "Ni", "Ni", "Ni", "Si", "Si", "Si", "Si", "Si", "Si", "Ni", "Ni", "Ni", "Ni", "Ni", "Ni", "Ni", "Ni", "Ni", "Ni", "Ni", "Ni", "Si", "Si", "Si", "Si", "Si", "Si", "Ni", "Ni", "Ni", "Ni", "Ni", "Ni", "Ni", "Ni", "Ni", "Ni", "Ni", "Ni", "Si", "Si", "Si", "Si", "Si", "Si", "Ni", "Ni", "Ni", "Ni", "Ni", "Ni", "Ni", "Ni", "Ni", "Ni", "Ni", "Ni", "Si", "Si", "Si", "Si", "Si", "Si", "Ni", "Ni", "Ni", "Ni", "Ni", "Ni", "Ta", "Ta", "Ta", "Ta", "Ta", "Ta", "Ta", "Ta", "Ta", "Ta", "Ta", "Ta", "Ta", "Ta", "Ta", "Ta", "Ta", "Ta", "Ta", "Ta", "Ta", "Ta", "Ta", "Ta", "Ta", "Ta", "Ta", "Ta", "Ta", "Ta", "Ta", "Ta", "Ta", "Ta", "Ta", "Ta", "Ta", "Ta", "Ta", "Ta"], "positions_angstrom": [[-2.773, 9.152, 5.5], [0.921, 2.156, 5.5], [0.921, 9.152, 5.5], [-6.466, 6.636, 6.156], [0.921, 6.636, 6.156], [-2.772, 6.636, 6.156], [-2.772, 11.343, 6.143], [0.921, 4.346, 6.143], [-2.772, 4.346, 6.143], [-0.926, 7.923, 6.118], [-4.619, 7.923, 6.118], [-0.926, 0.926, 6.118], [-0.926, 10.128, 6.807], [-4.619, 10.128, 6.807], [-0.926, 3.131, 6.807], [-4.619, 5.539, 7.31], [2.768, 5.539, 7.31], [-0.926, 5.539, 7.31], [-2.772, 8.48, 7.817], [-6.465, 8.48, 7.817], [0.922, 8.48, 7.817], [-2.771, 10.957, 8.434], [0.922, 3.96, 8.434], [-2.771, 3.96, 8.434], [-6.465, 6.26, 8.528], [0.921, 6.26, 8.528], [-2.772, 6.26, 8.528], [-0.924, 9.693, 9.004], [-4.617, 9.693, 9.004], [-0.924, 2.696, 9.004], [-0.925, 7.434, 9.233], [-4.618, 7.434, 9.233], [2.768, 7.434, 9.233], [-4.616, 4.945, 9.813], [-4.616, 11.942, 9.813], [-0.923, 4.945, 9.813], [-2.771, 9.029, 10.309], [0.875, 2.098, 10.298], [0.957, 9.116, 10.315], [-6.462, 6.571, 10.858], [0.898, 6.587, 10.763], [-2.734, 6.551, 10.754], [-2.793, 11.289, 10.944], [0.875, 4.327, 11.179], [-2.71, 4.327, 11.204], [-0.925, 7.805, 11.5], [-4.614, 7.768, 11.453], [2.758, 7.811, 11.474], [-0.909, 10.098, 11.612], [-4.678, 10.036, 11.648], [-0.917, 3.074, 11.87], [-4.424, 5.6, 12.255], [2.636, 5.567, 12.178], [-0.905, 5.645, 12.264], [-2.851, 8.169, 12.809], [-6.403, 8.447, 12.747], [0.95, 8.323, 12.796], [-2.882, 10.71, 13.072], [1.006, 3.806, 13.486], [-2.848, 3.789, 13.475], [-2.74, 13.033, 13.282], [0.982, 6.11, 13.947], [-2.803, 6.064, 14.011], [-1.113, 9.538, 13.792], [-4.535, 9.532, 14.068], [-0.957, 2.525, 14.115], [-0.902, 7.377, 14.156], [-4.781, 7.23, 14.207], [2.942, 7.314, 13.955], [-4.95, 4.693, 14.487], [-4.381, 11.939, 14.476], [-0.892, 4.832, 14.527], [-0.457, 9.304, 16.258], [-0.851, 6.409, 16.422], [-1.381, 3.468, 16.525], [1.893, 7.627, 16.181], [-3.03, 10.574, 16.215], [-3.337, 7.892, 16.154], [-3.708, 5.124, 16.44], [1.522, 4.743, 16.366], [-6.271, 8.982, 16.021], [-2.783, 13.295, 16.175], [0.872, 9.843, 18.685], [0.607, 7.03, 18.657], [0.187, 4.223, 18.676], [-0.182, 1.402, 18.53], [-1.671, 11.292, 18.617], [-2.03, 8.497, 18.566], [-2.383, 5.687, 18.686], [-4.233, 12.613, 18.577], [-4.633, 9.832, 18.521], [-4.988, 7.071, 18.536], [-0.557, 9.144, 20.911], [-0.926, 6.346, 20.911], [-1.296, 3.547, 20.911], [2.028, 7.745, 20.911], [-3.142, 10.544, 20.911], [-3.512, 7.745, 20.911], [-3.881, 4.946, 20.911], [1.659, 4.946, 20.911], [-6.097, 9.144, 20.911], [-2.773, 13.342, 20.911], [0.92, 9.844, 23.241], [0.551, 7.045, 23.241], [0.182, 4.247, 23.241], [-0.188, 1.448, 23.241], [-1.665, 11.243, 23.241], [-2.034, 8.445, 23.241], [-2.404, 5.646, 23.241], [-4.25, 12.643, 23.241], [-4.62, 9.844, 23.241], [-4.989, 7.045, 23.241]]}, "notes_on_the_results": {"warnings": ["By PET-MAD's energies of known phases, these two would react, by 0.23 eV an atom. This is their contact before any new phase has grown."]}, "run_times": ["search of a film's placings with PET-MAD (112 atoms): 92 s on 16 vCPUs (AMD EPYC).", "r²SCAN+rVV10 relaxation of a slab, 5 runs (40 to 112 atoms): 26 to 510 s each on 16 vCPUs (AMD EPYC)."]}